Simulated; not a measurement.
{"material": "amorphous Sc₀.₇Ga₀.₃O₁.₅ on 4H-SiC", "family": "amorphous insulators on GaN and silicon carbide", "design": {"channel": "4H-SiC", "host": "Sc", "guest": "Ga", "share": 0.3, "nitrogen": 0}, "what": "one cell of amorphous Sc₀.₇Ga₀.₃O₁.₅", "formula": "Ga13Sc31O66", "method": "Quenched from the melt with the learned potential PET-MAD, which also gave the vibrations, and relaxed with its cell in r²SCAN (our DFT code). The gap with vibrations is from one snapshot, so its difference from the gap at rest is noisy. A gap is at Γ. It passes over one filled level for every 20 anions, and up to as many empty ones that are spread over fewer than ten atoms. Our DFT code is version 0.2.0, and VASP is version 6.6.1, in our patched build r10. PET-MAD gives forces in two ways, as the gradient of its energy and by a quicker direct prediction, which needn't agree with it. This cell was quenched with the gradient, and the glasses in the method's own check against measurements with the direct forces. The optical permittivity is from r²SCAN in VASP.", "check_against_measurements": {"summary": "Barriers for holes were compared with 18 photoemission values from three groups, mostly of simple oxides on GaN. A change of insulator within one group's values was 0.63 eV off, against 1.03 eV for predicting no change, but among the metal oxides alone it was hardly better than predicting no change. Barriers for electrons failed the same check (1.6 eV off, no better than no change), and oxynitrides, the interface's own dipole and the other properties are unchecked.", "properties": {"barrier for holes": {"bar": "missed, with an error in a change of 0.63 eV, where 0.5 was allowed and predicting no change gives 1.03", "least_change_taken_as_resolved": "0.65 eV"}}, "failed": {"barrier for electrons": "an error in a change of 1.63 eV, against a bar of 0.50 and 1.60 for predicting no change"}}, "known_limit": "Against 12 measured cases on GaN and SiC, ten of this method's conduction edges were within about 0.8 eV, as often high as low. MgO's was about 3 eV too low, and that of an oxide of Al and Ti 1.5 eV too high. So a change in the barrier for electrons between insulators was no better than predicting none.", "caveats": ["By our own rule, a cell is partly crystallised if its cations' strongest Bragg peak is over half a perfect crystal's. Glassy ones have 0.15 to 0.4 of it, and some lie between.", "The hybrid's gaps of these glasses can miss those of real films by about 2 eV either way. Silica's is 9.9 eV against a measured 8.9 (Afanas'ev and Stesmans, 2000), and MgO's barriers on GaN are 2.3 eV for holes and 0.1 for electrons, against a measured 1.2 and 2.8 (Supardan and colleagues, 2019)."], "quench_ps": 13.8, "partly_crystallised": false, "density_g_cm3": 4.14, "optical_permittivity_zz": 3.99, "gap_ev": {"r2scan": 4.16, "hse06": 5.257, "dielectric_dependent_pbe0": 6.006, "dielectric_dependent_pbe0_with_vibrations": 5.688}, "cations": {"Ga": {"anions_around": 4.538, "median_bond_angstrom": 1.884}, "Sc": {"anions_around": 5.839, "median_bond_angstrom": 2.11}}, "largest_force_left_ev_angstrom": 0.217, "structure_from_learned_potential": {"lattice_angstrom": [[11.093, 0.0, 0.0], [0.0, 11.093, 0.0], [0.0, 0.0, 11.093]], "sites_fractional": [["O", 0.0648, 0.1818, 0.3151], ["O", 0.0349, 0.7034, 0.1852], ["O", 0.132, 0.4362, 0.2309], ["Sc", 0.6333, 0.7471, 0.53], ["O", 0.4768, 0.8446, 0.4698], ["Ga", 0.6858, 0.9236, 0.3172], ["O", 0.958, 0.9046, 0.1018], ["O", 0.7464, 0.6712, 0.6655], ["O", 0.3175, 0.0836, 0.8779], ["Sc", 0.2149, 0.3989, 0.8684], ["O", 0.5422, 0.1266, 0.8668], ["Ga", 0.451, 0.9852, 0.8519], ["O", 0.883, 0.5448, 0.0444], ["O", 0.8718, 0.503, 0.8149], ["Sc", 0.3519, 0.3122, 0.4515], ["O", 0.2217, 0.9658, 0.5516], ["Ga", 0.423, 0.205, 0.9696], ["Sc", 0.1982, 0.2672, 0.1634], ["Sc", 0.9673, 0.3506, 0.3041], ["Sc", 0.8034, 0.2422, 0.5404], ["Sc", 0.5603, 0.5149, 0.348], ["O", 0.5999, 0.4471, 0.7368], ["O", 0.9828, 0.1678, 0.9296], ["Sc", 0.2084, 0.0802, 0.398], ["O", 0.1542, 0.4858, 0.7186], ["O", 0.4976, 0.6669, 0.2517], ["O", 0.0204, 0.446, 0.4629], ["O", 0.7556, 0.7336, 0.1654], ["O", 0.6156, 0.0527, 0.3899], ["O", 0.0312, 0.7168, 0.9125], ["O", 0.1714, 0.2329, 0.7826], ["Sc", 0.4006, 0.8089, 0.3145], ["O", 0.7707, 0.8217, 0.4151], ["O", 0.6515, 0.4779, 0.191], ["O", 0.7824, 0.2872, 0.852], ["O", 0.4251, 0.991, 0.6867], ["Sc", 0.3378, 0.7095, 0.9265], ["Sc", 0.1054, 0.3595, 0.5981], ["Sc", 0.7692, 0.1731, 0.1915], ["O", 0.4339, 0.0946, 0.0965], ["Sc", 0.2943, 0.1385, 0.6656], ["O", 0.5168, 0.3907, 0.4738], ["O", 0.7556, 0.0823, 0.0289], ["O", 0.5534, 0.8932, 0.2149], ["O", 0.309, 0.2152, 0.2925], ["Sc", 0.1508, 0.5815, 0.4014], ["O", 0.2815, 0.8504, 0.0456], ["Sc", 0.3476, 0.5759, 0.1713], ["Sc", 0.8354, 0.9318, 0.6582], ["O", 0.3904, 0.2898, 0.6628], ["O", 0.297, 0.3089, 0.0111], ["O", 0.23, 0.7087, 0.539], ["O", 0.8024, 0.8406, 0.8561], ["Sc", 0.9213, 0.8214, 0.2673], ["Ga", 0.7009, 0.1488, 0.8878], ["O", 0.8379, 0.2326, 0.365], ["Sc", 0.3563, 0.8352, 0.6128], ["Sc", 0.8548, 0.6595, 0.8976], ["Ga", 0.0949, 0.8165, 0.7925], ["O", 0.171, 0.1024, 0.0808], ["O", 0.0454, 0.9407, 0.3679], ["O", 0.2544, 0.7697, 0.7703], ["Sc", 0.0679, 0.5469, 0.0979], ["Sc", 0.5553, 0.0452, 0.5568], ["O", 0.8174, 0.0643, 0.7833], ["Sc", 0.8911, 0.9791, 0.9554], ["O", 0.2623, 0.4685, 0.5032], ["O", 0.6582, 0.9027, 0.643], ["O", 0.8798, 0.3066, 0.1387], ["Sc", 0.0927, 0.8346, 0.5103], ["Ga", 0.7537, 0.5034, 0.7015], ["O", 0.5033, 0.842, 0.9134], ["O", 0.8732, 0.0579, 0.5328], ["Ga", 0.1451, 0.1139, 0.9116], ["O", 0.9972, 0.8394, 0.662], ["O", 0.0018, 0.6944, 0.4312], ["O", 0.3161, 0.9714, 0.2787], ["Sc", 0.6321, 0.7733, 0.7888], ["Ga", 0.5461, 0.3336, 0.6288], ["Sc", 0.4713, 0.1013, 0.2853], ["Ga", 0.7865, 0.5706, 0.1761], ["Ga", 0.5425, 0.3595, 0.149], ["Ga", 0.918, 0.2005, 0.7829], ["O", 0.6795, 0.6032, 0.4358], ["O", 0.1993, 0.2198, 0.5263], ["O", 0.2228, 0.6149, 0.0363], ["Sc", 0.5313, 0.5057, 0.8958], ["Ga", 0.2989, 0.0003, 0.1107], ["O", 0.6628, 0.6399, 0.9133], ["O", 0.7891, 0.4255, 0.5606], ["Sc", 0.5866, 0.7492, 0.0996], ["O", 0.642, 0.198, 0.614], ["O", 0.0793, 0.9544, 0.8867], ["O", 0.8254, 0.0068, 0.2635], ["O", 0.4872, 0.7135, 0.6723], ["Ga", 0.9369, 0.0757, 0.3766], ["Sc", 0.2937, 0.5754, 0.6576], ["O", 0.5335, 0.3433, 0.9856], ["O", 0.2687, 0.6761, 0.2968], ["O", 0.4092, 0.1262, 0.4739], ["Sc", 0.8983, 0.3731, 0.9687], ["O", 0.0739, 0.4073, 0.9764], ["O", 0.955, 0.2657, 0.6427], ["Sc", 0.0994, 0.8101, 0.0553], ["Sc", 0.8634, 0.5691, 0.4644], ["O", 0.4624, 0.6241, 0.0309], ["O", 0.8787, 0.5136, 0.2968], ["O", 0.4194, 0.4263, 0.242], ["O", 0.3613, 0.5332, 0.8312], ["O", 0.5976, 0.2231, 0.2186]]}, "structure_after_r2scan": {"lattice_angstrom": [[11.35, -0.277, -0.061], [-0.277, 10.917, -0.001], [-0.061, -0.001, 10.87]], "sites_fractional": [["O", 0.0568, 0.1821, 0.2908], ["O", 0.0565, 0.7081, 0.193], ["O", 0.1163, 0.4534, 0.2405], ["Sc", 0.5934, 0.7358, 0.5424], ["O", 0.4629, 0.8681, 0.4631], ["Ga", 0.6745, 0.9298, 0.3288], ["O", 0.9588, 0.9107, 0.1048], ["O", 0.7139, 0.7347, 0.6762], ["O", 0.3401, 0.0444, 0.9013], ["Sc", 0.2363, 0.4303, 0.8962], ["O", 0.5604, 0.1317, 0.8694], ["Ga", 0.4822, 0.9867, 0.8176], ["O", 0.8915, 0.5204, 0.0347], ["O", 0.874, 0.5557, 0.7643], ["Sc", 0.3343, 0.3404, 0.4188], ["O", 0.2149, 0.9754, 0.5279], ["Ga", 0.4234, 0.2085, 0.929], ["Sc", 0.1632, 0.2484, 0.1406], ["Sc", 0.9674, 0.3542, 0.3151], ["Sc", 0.807, 0.2236, 0.5578], ["Sc", 0.5807, 0.4978, 0.3606], ["O", 0.6027, 0.4437, 0.7414], ["O", 0.0054, 0.1646, 0.922], ["Sc", 0.2032, 0.0791, 0.3661], ["O", 0.1673, 0.463, 0.7338], ["O", 0.5023, 0.6497, 0.2889], ["O", 0.0134, 0.4682, 0.4687], ["O", 0.7856, 0.7096, 0.185], ["O", 0.607, 0.0737, 0.3641], ["O", 0.0444, 0.7052, 0.9379], ["O", 0.151, 0.13, 0.7407], ["Sc", 0.4096, 0.8183, 0.296], ["O", 0.6969, 0.8902, 0.4915], ["O", 0.6416, 0.5046, 0.1657], ["O", 0.7869, 0.3103, 0.8467], ["O", 0.4101, 0.9977, 0.666], ["Sc", 0.3454, 0.7201, 0.9301], ["Sc", 0.1085, 0.3722, 0.5866], ["Sc", 0.7588, 0.1693, 0.204], ["O", 0.4467, 0.137, 0.0959], ["Sc", 0.2952, 0.1353, 0.6295], ["O", 0.4939, 0.4008, 0.4948], ["O", 0.7761, 0.1108, 0.0178], ["O", 0.5744, 0.8638, 0.2096], ["O", 0.286, 0.2268, 0.2689], ["Sc", 0.1343, 0.606, 0.3855], ["O", 0.2961, 0.8389, 0.0666], ["Sc", 0.3534, 0.5701, 0.1845], ["Sc", 0.8118, 0.9101, 0.6524], ["O", 0.3978, 0.2628, 0.7308], ["O", 0.265, 0.2598, 0.9639], ["O", 0.1886, 0.7216, 0.5335], ["O", 0.8191, 0.8471, 0.8763], ["Sc", 0.9259, 0.8111, 0.2582], ["Ga", 0.7194, 0.1518, 0.8593], ["O", 0.8457, 0.215, 0.3792], ["Sc", 0.3307, 0.8432, 0.5905], ["Sc", 0.8623, 0.6594, 0.9035], ["Ga", 0.0906, 0.8012, 0.8], ["O", 0.1788, 0.0647, 0.0877], ["O", 0.0522, 0.9458, 0.349], ["O", 0.2443, 0.762, 0.7681], ["Sc", 0.074, 0.5569, 0.0838], ["Sc", 0.5538, 0.0347, 0.5453], ["O", 0.838, 0.0717, 0.7656], ["Sc", 0.9038, 0.9938, 0.9594], ["O", 0.2482, 0.4852, 0.4933], ["O", 0.6294, 0.9518, 0.7163], ["O", 0.8804, 0.299, 0.1529], ["Sc", 0.0653, 0.8541, 0.5154], ["Ga", 0.7653, 0.4358, 0.7312], ["O", 0.4879, 0.8343, 0.8906], ["O", 0.9112, 0.0321, 0.539], ["Ga", 0.1748, 0.0981, 0.9097], ["O", 0.9839, 0.8331, 0.6781], ["O", 0.9637, 0.7149, 0.4257], ["O", 0.3406, 0.9884, 0.2684], ["Sc", 0.6523, 0.7994, 0.8289], ["Ga", 0.5294, 0.3205, 0.6417], ["Sc", 0.4648, 0.1421, 0.2844], ["Ga", 0.8028, 0.5413, 0.1715], ["Ga", 0.5383, 0.3678, 0.1353], ["Ga", 0.9908, 0.1481, 0.7449], ["O", 0.6838, 0.6126, 0.4529], ["O", 0.1988, 0.237, 0.5056], ["O", 0.2423, 0.5731, 0.0275], ["Sc", 0.5335, 0.5238, 0.8894], ["Ga", 0.3348, 0.0075, 0.0869], ["O", 0.6735, 0.6459, 0.9379], ["O", 0.7822, 0.4036, 0.5662], ["Sc", 0.609, 0.6987, 0.1341], ["O", 0.6351, 0.1957, 0.6136], ["O", 0.085, 0.9406, 0.8984], ["O", 0.8196, 0.9875, 0.2724], ["O", 0.4338, 0.6932, 0.6212], ["Ga", 0.9402, 0.0693, 0.3725], ["Sc", 0.2858, 0.591, 0.6531], ["O", 0.4939, 0.3653, 0.9766], ["O", 0.2773, 0.6842, 0.2942], ["O", 0.4083, 0.1584, 0.4683], ["Sc", 0.9184, 0.3232, 0.9792], ["O", 0.0854, 0.3869, 0.0014], ["O", 0.963, 0.2743, 0.645], ["Sc", 0.1112, 0.8464, 0.0679], ["Sc", 0.854, 0.5631, 0.4863], ["O", 0.4631, 0.6291, 0.0446], ["O", 0.8405, 0.4816, 0.3192], ["O", 0.4265, 0.4169, 0.2512], ["O", 0.3723, 0.5535, 0.8247], ["O", 0.6143, 0.2626, 0.2293]]}, "run_times": ["r²SCAN and HSE06 on the channel's crystal in our DFT code (8 atoms): 8 s on 16 vCPUs (Intel Xeon).", "melt and quench of the insulator on the channel with PET-MAD, 10 runs (280 atoms): 1,276 to 1,896 s each on 16 vCPUs (AMD EPYC).", "r²SCAN relaxation of the stack in our DFT code, 10 runs (376 atoms): 144 to 460 s each on 16 vCPUs (Intel Xeon).", "melt, quench and vibrations of the glass with PET-MAD, on its energy's gradient, 6 runs (110 atoms): 4,168 to 4,472 s each on 4 vCPUs (AMD EPYC).", "r²SCAN relaxation of the glass in our DFT code, 6 runs (110 atoms): 102 to 1,292 s each on 16 vCPUs (AMD EPYC, Intel Xeon).", "levels of the glass in our DFT code, once with HSE06 and twice with dielectric-dependent PBE0, 6 runs (110 atoms): 238 to 646 s each on 16 vCPUs (AMD EPYC, Intel Xeon)."]}